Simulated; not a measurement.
{"formula": "NaTlPb2I6", "space_group": "R3", "property": "relaxed structure and formation energy", "method": {"name": "r²SCAN+rVV10", "program": "dft"}, "notes": ["A learned potential took the relaxation's first steps, and DFT finished it. No distortion of lower symmetry was looked for, except any that an order of spins or orbitals brings, so the crystal may be unstable against one.", "The values with spin–orbit coupling rest on a further run, with no atom moved. All the others leave it out. In our tests on four compounds of Pb, formation energies lay 0.12 eV per atom below measured enthalpies on average without the coupling, and 0.03 below with it.", "The hull is built from a list of measured and predicted phases of these elements, in the same method. Most of those were relaxed by a learned potential and then loosely by DFT, which in a few left the potential's cell as it was.", "Without spin–orbit coupling, which lowers free atoms of Tl, Pb, Bi and Po, the cohesive energy is too high.", "A label such as Pb1 counts that element's sites, in the structure's order.", "The formation energy is relative to bcc Na, hcp Tl, fcc Pb and solid I₂.", "Our list of phases has no other structure of this formula, so none was compared.", "Without spin–orbit coupling, the gap in r²SCAN+rVV10 of a halide of Tl or Pb is typically about 10% too narrow.", "With spin–orbit coupling a gap in r²SCAN+rVV10 is usually too narrow, so it needn't be nearer the real one than the gap without."], "values": {"formation_energy_eV_per_atom": -0.835, "energy_above_hull_meV_per_atom": 47, "cohesive_energy_eV_per_atom": 2.68, "band_gap_eV": 2.48, "gap_is_direct": true, "least_direct_gap_eV": 2.48, "density_g_per_cm3": 5.45, "volume_Å3_per_atom": 42.73, "magnetic_order": "none", "formation_energy_with_spin_orbit_eV_per_atom": -0.764, "band_gap_with_spin_orbit_eV": 1.43, "least_direct_gap_with_spin_orbit_eV": 1.43, "dimensions_of_bonding": 3, "is_polar": true, "nearest_neighbours_Å": {"Na–I": 3.18, "Pb–I": 3.18, "Tl–I": 3.39}, "neighbours": {"Na": "6 I (3 at 3.18 and 3 at 3.23 Å) [NaI₆ octahedron, angles 83 to 99°]", "Tl": "6 I (3 at 3.39 and 3 at 3.53 Å) [TlI₆ octahedron, angles 81 to 103°]", "Pb1": "6 I (3 at 3.20 and 3 at 3.25 Å) [PbI₆ octahedron, angles 82 to 96°]", "Pb2": "6 I (3 at 3.18 and 3 at 3.26 Å) [PbI₆ octahedron, angles 85 to 93°]", "I1": "1 Na at 3.18 Å, 2 Pb at 3.20 and 3.26 Å and 1 Tl at 3.53 Å", "I2": "2 Pb at 3.18 and 3.25 Å, 1 Na at 3.23 Å and 1 Tl at 3.39 Å"}, "lowest_mixture_of_other_formulas": [{"formula": "TlPbI3", "space_group": "Cmcm", "share_of_atoms": 0.5, "formation_energy_eV_per_atom": -0.735, "structure_is_from": "the Materials Project"}, {"formula": "PbI2", "space_group": "P6_3mc", "share_of_atoms": 0.3, "formation_energy_eV_per_atom": -0.732, "structure_is_from": "the Materials Project"}, {"formula": "NaI", "space_group": "Fm-3m", "share_of_atoms": 0.2, "formation_energy_eV_per_atom": -1.472, "structure_is_from": "the Materials Project"}], "energy_above_that_mixture_meV_per_atom": 47}, "structure": {"cell": {"a": 8.169, "c": 22.181}, "sites": [["Na", "3a", 0, 0, 0], ["Tl", "3a", 0, 0, 0.4924], ["Pb", "3a", 0, 0, 0.1896], ["Pb", "3a", 0, 0, 0.683], ["I", "9b", 0.0106, 0.3407, 0.264], ["I", "9b", 0.0497, 0.7013, 0.7608]], "relaxed_in": "r²SCAN+rVV10", "before_relaxation": {"source": "a calculated one from the Alexandria database", "space_group": "R3", "cell": {"a": 8.348, "c": 22.424}, "sites": [["Na", "3a", 0, 0, 0], ["Tl", "3a", 0, 0, 0.4937], ["Pb", "3a", 0, 0, 0.193], ["Pb", "3a", 0, 0, 0.6884], ["I", "9b", 0.022, 0.3445, 0.2678], ["I", "9b", 0.0556, 0.7026, 0.7638]]}}, "notes_on_the_results": {"notes": ["Through its 6 I, Na shares a face with 1 Pb, edges with 3 Pb, and corners with 6 Tl and 3 Pb. Through its 6 I, Tl shares a face with 1 Pb, edges with 3 Pb, and corners with 6 Na and 3 Pb. Through its 6 I, Pb1 shares a face with 1 Na, edges with 3 Tl, and corners with 3 Na and 6 Pb (Pb–I–Pb 132 to 142°). Through its 6 I, Pb2 shares a face with 1 Tl, edges with 3 Na, and corners with 3 Tl and 6 Pb (Pb–I–Pb 132 to 142°).", "No moments survive from a start with parallel spins.", "The band gap is direct, at a point near k = (0, 0, 0.13). Here k is in the reciprocal axes of the conventional cell."], "on_the_method": {"known_error": "On compounds with a large volume per atom in our tests, it missed measured formation enthalpies by 0.06 eV per atom and volumes by 1.7% on average. Its competing phases and elements may have used any of our builds. Put on one zero, their energies agreed within 0.13 meV per atom in nine of ten, but about one magnetic run in fifty ended in another state."}}, "run_times": {"relaxation_and_ground_state": ["The learned potential PET-MAD, first guess at the structure, which DFT may not use (10 atoms): 14 s on 4 vCPUs (AMD EPYC).", "r²SCAN+rVV10 single point, 2 runs (10 atoms): 12 s (16 k-points) and 24 s (25 k-points, spin-polarised) on 4 vCPUs (Intel Xeon).", "r²SCAN+rVV10 relaxation, 2 runs (10 atoms): 10 s (25 k-points, 7 steps) and 14 s (98 k-points, 2 steps) on 16 vCPUs (Intel Xeon).", "r²SCAN+rVV10 single point with band energies (10 atoms, 25 k-points, bands at 43 k-points): 21 s on 16 vCPUs (Intel Xeon).", "r²SCAN+rVV10 single point with band energies, 3 runs (10 atoms, 25 k-points): from 15 s (bands at 7 k-points) to 24 s (bands at 20 k-points) on 4 vCPUs (Intel Xeon), summing to 56 s.", "r²SCAN+rVV10+SOC single point with band energies, 2 runs (10 atoms, 16 k-points): 15 s (with a search for the band edges over many further k-points) and 18 s (bands at 10 k-points) on 16 vCPUs (Intel Xeon).", "Together these used 28 vCPU-minutes."]}}